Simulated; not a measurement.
{"formula": "CdSc2S4", "space_group": "Fd-3m", "property": "an insulator's gap by self-consistent GW, with excitons in the screening", "method": {"name": "QSGW with the vertex, starting from the crystal as relaxed in r²SCAN", "program": "VASP 6.6.1; our DFT code", "as_run": ["QSGW with the vertex, by VASP on top of our DFT code's G₀W₀, on the structure that r²SCAN relaxed in our DFT code, without spin–orbit coupling or phonons. Starting from HSE06, the levels and orbitals are iterated in both G and the screening, first plainly and then with the attraction between electrons and holes in the screening."], "by_quantity": ["band gap, least direct gap: QSGW with the vertex"], "in_general": "Quasiparticle self-consistent GW, with a vertex that adds the attraction between electrons and holes to its screening, and so removes most of plain QSGW's excess. A like method missed measured gaps by 0.3 eV on average over 101 crystals (Großmann and colleagues, 2025). Spin–orbit coupling and phonons, which both narrow gaps, are left out. Our DFT code calculates the first step and VASP the further cycles. Our own scripts extrapolate the first step in plane waves and k-points, add the cycles' change, corrected for their coarse mesh, and interpolate onto denser bands.", "caveats": ["The vertex's step is from 4 k-points, with 42 filled bands and 59 empty ones. The numerical error is about ±0.20 eV, its largest part from the vertex's bands and cycles."]}, "notes": ["QSGW with the vertex, by VASP on top of our DFT code's G₀W₀, on the structure that r²SCAN relaxed in our DFT code, without spin–orbit coupling or phonons. Starting from HSE06, the levels and orbitals are iterated in both G and the screening, first plainly and then with the attraction between electrons and holes in the screening.", "The attraction between electrons and holes makes the electrons screen more strongly, and that is what narrows the gap."], "structure": {"origin_choice": 2, "cell": {"a": 10.774}, "sites": [["Cd", "8a", 0.125, 0.125, 0.125], ["Sc", "16d", 0.5, 0.5, 0.5], ["S", "32e", 0.2603, 0.2603, 0.2603]], "relaxed_in": "r²SCAN", "starting_structure": "a calculated one from the Materials Project"}, "values": {"band_gap_by_QSGW_with_the_vertex_in_eV": 2.55, "least_direct_gap_by_QSGW_with_the_vertex_in_eV": 2.55}, "notes_on_the_results": {"notes": ["Band gap by QSGW with the vertex: 2.55 eV, direct, at Γ.", "Between the two edge states HSE06 gives a gap of 1.97 eV, one step of GW from it gives 2.66, QSGW gives 2.87 and QSGW with the vertex gives 2.55."], "on_the_method": {"uncertainty_of_the_calculation": {"band gap": "0.2 eV"}}}, "run_times": {"this_calculation": ["Our DFT code, G₀W₀@HSE06 quasiparticle energies with their ground state (14 atoms, 16 k-points, 776 bands, 100 eV screening cutoff): 96 s on 4 vCPUs (AMD EPYC).", "Our DFT code, G₀W₀@HSE06 quasiparticle energies with their ground state (14 atoms, 3×3×3 k-mesh, 776 bands, 100 eV screening cutoff): 43 s on 16 vCPUs (Intel Xeon).", "Our DFT code, G₀W₀@r²SCAN quasiparticle energies with their ground state, 3 runs (14 atoms, 1 k-point): from 9 s (776 bands, 100 eV screening cutoff) to 27 s (1,571 bands, 165 eV screening cutoff) on 4 vCPUs (AMD EPYC), summing to 51 s.", "Our DFT code, G₀W₀@r²SCAN quasiparticle energies with their ground state (14 atoms, 1 k-point, 3,042 bands, 260 eV screening cutoff): 35 s on 16 vCPUs (Intel Xeon).", "Our DFT code, r²SCAN single point with band energies (14 atoms, 3×3×3 k-mesh, bands at 4 k-points): 9 s on 4 vCPUs (AMD EPYC)."]}}